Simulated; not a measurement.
{"material": "amorphous SiO₂/largely crystalline HfO₂ with an oxide layer of 75% Ge and 25% Al", "family": "dipole layers between amorphous silica and largely crystalline hafnia", "design": {"dopant": "Ge", "codopant": "Al", "share": 25}, "added_cations_1e14_per_cm2": {"Al": 1.81, "Ge": 5.44}, "method": "Learned potentials made this structure. NEP89 quenched the two films, and PET-MAD relaxed them, and then, with every mass set to 25 u, melted the middle of the stack at 5000 K, held it at 3200 K for 4.5 ps, cooled it to 1400 K in 9 ps and then to 100 K, and relaxed it. r²SCAN at 500 eV (PAW, Γ point, dipole correction) then relaxed it for up to 12 steps, towards 0.12 eV/Å. Atoms tagged 0 stayed where the potentials put them, and those tagged 2 moved as one body. The undoped stacks' and crystalline oxides' values were calculated beforehand in the DFT code, with the same PAW files. A threshold shift is the vacuum step of a blank, which is the same stack with a layer of HfO₂, less this stack's.", "check_against_measurements": "This method missed its check: for six elements, differences between mean shifts were 0.32 V off, where 0.25 was allowed and predicting no change gives 0.44. That supports a large change's direction, and not its size. The other quantities are unchecked. Measured with Al alone, in other stacks: +40 mV for each 10¹⁴/cm² (Suarez-Segovia et al., IEEE Electron Device Letters), and +0.12 V for 0.56 nm of its oxide (Zheng et al., IEEE Transactions on Electron Devices, 2022). No measured shift was compared for Ge.", "limits": "There is no silicon channel, gate metal or fixed charge, and the layer was put at the interface by hand. The potentials have no explicit long-range electrostatics. PET-MAD's energies favour large dipoles more than r²SCAN's do, so it probably exaggerates differences between layers. The slab's free faces can set its gap. The melt's height is fixed by an assumed volume for each oxide, which the added thickness mostly repeats.", "note": "This is one small glass. Its step scatters from glass to glass by 0.6 to 1.2 V, depending on the layer, so only the mean of many is a prediction. A state's shares are as the DFT code divides it among the atoms, and another division would give other shares.", "zero_of_the_shifts": "The blank only adds HfO₂ to HfO₂, which should shift nothing, yet its vacuum step lies 0.26 ± 0.05 V from that of the stack with no layer, for an unknown cause. So the zero of these shifts is unsure by about that much, and those from the blank were mostly more negative than the measured ones.", "threshold_shift_of_all_cells_V": {"mean": 0.017, "standard_error": 0.077, "cells": 126, "mean_from_the_stack_with_no_layer": 0.277}, "r2SCAN": {"vacuum_step_hafnia_less_silica_eV": -1.768, "slab_gap_eV": 3.929, "highest_filled_state_shares": {"O": 0.95, "Si": 0.0, "Hf": 0.04, "Al": 0.0, "Ge": 0.01}, "lowest_empty_state_shares": {"O": 0.44, "Si": 0.0, "Hf": 0.56, "Al": 0.0, "Ge": 0.01}, "threshold_shift_V": 0.752, "largest_force_left_eV_per_angstrom": 0.102, "dopants": {"Al": {"effective_coordination_number": 3.9, "oxygen_bond_angstrom": 1.749, "share_of_its_oxygens_on_Si": 0.25, "share_of_its_oxygens_on_Hf": 0.62}, "Ge": {"effective_coordination_number": 4.22, "oxygen_bond_angstrom": 1.783, "share_of_its_oxygens_on_Si": 0.19, "share_of_its_oxygens_on_Hf": 0.77}}, "Si_O_Si_bridges": 44, "oxygens_on_one_Si": 8, "O_O_bonds": 0}, "structure_from_the_learned_potentials": {"cell_angstrom": [10.5, 10.5, 29.0], "elements": "O Si O O O Si Si Si Si O O Si O O O O Si O O O O O O Si O Si O O O O O Si O O O O Si O O Si O O Si O Si Si O O O Si Si Si Si O Si Si O Si O O O Si Si O O O O O O O O O O Hf O O O Hf Hf Hf O O O Hf O O O O Hf Hf Hf Hf O Hf Hf O O O O O Hf Hf O O O Hf Hf Hf O O O O O O O Hf O O O O O O O Hf O O Hf Hf Hf O O Hf O O O O Hf O O O O O O Hf O O Al Ge O O Ge O O Ge O O O Al O O Ge O Ge O Ge O O", "tags": "10011101111111000001100011010111011110101011100001010001110100000111000122221112212121111111212211222121222122221112111221121212211122112211221211111111111111111111111", "positions_angstrom": [[5.151, 7.704, 11.137], [4.524, 10.298, 5.847], [1.972, 4.996, 6.393], [3.693, 9.909, 10.294], [2.848, 2.817, 10.419], [2.494, 2.335, 11.951], [3.104, 3.962, 6.963], [8.927, 6.009, 11.789], [6.3, 7.907, 10.025], [0.366, 8.238, 10.695], [7.352, 5.663, 12.203], [10.218, 8.577, 12.173], [1.353, 1.165, 12.324], [7.294, 3.925, 10.558], [4.598, 0.019, 7.485], [3.506, 0.895, 5.183], [0.924, 6.164, 6.858], [7.426, 4.479, 6.24], [9.435, 8.549, 8.557], [10.121, 4.894, 12.026], [7.464, 8.763, 10.791], [1.912, 10.171, 6.788], [0.801, 6.593, 8.427], [9.848, 1.529, 6.191], [9.284, 7.336, 12.636], [4.112, 7.99, 15.79], [3.828, 8.836, 5.622], [4.444, 9.625, 12.836], [4.62, 3.964, 6.296], [1.898, 3.657, 12.682], [2.125, 5.285, 10.737], [10.246, 7.41, 9.423], [3.237, 8.404, 8.141], [6.177, 3.378, 12.902], [3.025, 7.849, 14.599], [1.787, 8.887, 17.164], [4.047, 8.824, 11.533], [7.57, 10.186, 7.44], [7.059, 0.76, 11.909], [2.565, 8.672, 6.667], [9.339, 9.934, 12.148], [9.697, 3.078, 6.598], [6.279, 4.443, 11.696], [2.801, 7.888, 11.886], [2.106, 7.649, 13.309], [2.15, 1.126, 6.066], [9.974, 0.565, 7.504], [9.91, 5.659, 6.474], [6.497, 2.114, 6.827], [3.341, 4.366, 10.089], [7.138, 0.727, 6.256], [8.075, 10.226, 11.164], [8.919, 4.444, 6.946], [8.658, 4.427, 8.564], [4.135, 9.626, 8.77], [7.283, 4.898, 9.264], [5.621, 8.864, 8.934], [1.265, 5.021, 12.122], [6.092, 4.233, 8.442], [0.88, 8.736, 13.295], [2.488, 2.455, 6.962], [8.942, 10.105, 8.322], [6.124, 3.7, 6.899], [1.508, 7.546, 6.184], [8.492, 1.073, 5.412], [6.803, 6.464, 9.45], [8.639, 0.313, 9.76], [9.216, 6.388, 10.198], [3.309, 4.565, 8.428], [6.03, 0.002, 5.311], [0.724, 1.404, 5.334], [4.776, 4.662, 10.959], [3.609, 2.797, 21.999], [5.359, 3.914, 22.28], [0.112, 5.324, 21.798], [5.352, 5.284, 23.749], [8.135, 4.608, 17.789], [6.983, 0.729, 19.844], [6.997, 5.076, 19.51], [7.112, 1.331, 23.389], [7.11, 0.074, 21.808], [9.081, 1.582, 19.377], [1.858, 0.034, 23.761], [3.405, 2.086, 19.651], [7.106, 8.048, 21.99], [5.816, 9.517, 20.09], [10.011, 10.041, 17.738], [4.074, 1.0, 17.788], [2.429, 0.221, 16.981], [0.044, 10.475, 19.568], [7.068, 8.061, 19.615], [1.381, 3.784, 16.169], [3.597, 5.324, 21.798], [5.652, 0.693, 16.532], [8.863, 3.912, 22.283], [8.856, 5.287, 23.75], [7.295, 9.742, 15.613], [2.348, 3.819, 20.256], [8.864, 0.035, 23.76], [5.36, 0.035, 23.763], [5.357, 9.165, 22.29], [0.162, 6.962, 20.014], [3.606, 0.073, 21.806], [8.616, 3.913, 20.107], [0.112, 2.797, 22.0], [3.603, 6.576, 23.384], [1.86, 3.915, 22.286], [8.925, 0.268, 16.368], [0.111, 0.075, 21.802], [0.105, 8.049, 21.993], [5.363, 2.477, 23.809], [1.852, 7.728, 23.813], [9.044, 2.267, 16.751], [7.136, 0.486, 17.829], [1.866, 0.824, 19.226], [3.61, 1.328, 23.389], [5.382, 5.15, 17.908], [3.611, 7.077, 17.042], [7.005, 7.986, 17.707], [1.862, 2.477, 23.817], [5.357, 7.725, 23.811], [4.289, 9.605, 16.133], [2.087, 6.42, 19.169], [7.104, 6.578, 23.379], [1.089, 8.78, 20.052], [7.102, 5.323, 21.794], [3.82, 5.273, 19.558], [8.857, 9.165, 22.286], [0.111, 1.326, 23.39], [5.565, 1.013, 14.42], [10.422, 7.197, 18.084], [9.514, 5.848, 16.814], [7.113, 2.798, 21.996], [8.853, 7.727, 23.81], [5.331, 1.642, 19.985], [8.575, 6.637, 19.893], [1.855, 9.165, 22.287], [3.605, 8.048, 21.999], [1.161, 5.936, 16.396], [0.162, 4.096, 17.962], [1.856, 5.285, 23.76], [8.86, 2.478, 23.816], [8.7, 9.416, 20.171], [0.105, 6.579, 23.383], [1.517, 1.946, 16.828], [2.555, 0.511, 14.773], [9.289, 2.953, 15.089], [4.627, 3.914, 16.894], [8.146, 1.946, 14.295], [9.841, 4.553, 15.36], [9.232, 3.185, 18.49], [3.326, 4.113, 15.738], [3.496, 3.592, 18.261], [0.974, 0.994, 14.052], [8.458, 7.042, 15.646], [0.479, 2.616, 14.574], [5.575, 7.47, 15.286], [4.012, 0.525, 13.689], [10.26, 0.105, 14.91], [5.772, 2.684, 16.496], [7.08, 8.014, 15.974], [5.666, 6.646, 19.888], [1.839, 7.171, 17.482], [3.84, 1.848, 12.621], [6.734, 1.775, 13.306], [5.36, 4.08, 20.238], [1.526, 6.149, 13.249]]}, "structure_after_r2SCAN": {"cell_angstrom": [10.5, 10.5, 29.0], "elements": "O Si O O O Si Si Si Si O O Si O O O O Si O O O O O O Si O Si O O O O O Si O O O O Si O O Si O O Si O Si Si O O O Si Si Si Si O Si Si O Si O O O Si Si O O O O O O O O O O Hf O O O Hf Hf Hf O O O Hf O O O O Hf Hf Hf Hf O Hf Hf O O O O O Hf Hf O O O Hf Hf Hf O O O O O O O Hf O O O O O O O Hf O O Hf Hf Hf O O Hf O O O O Hf O O O O O O Hf O O Al Ge O O Ge O O Ge O O O Al O O Ge O Ge O Ge O O", "tags": "10011101111111000001100011010111011110101011100001010001110100000111000122221112212121111111212211222121222122221112111221121212211122112211221211111111111111111111111", "positions_angstrom": [[5.191, 7.72, 11.14], [4.524, 10.298, 5.847], [1.972, 4.996, 6.393], [3.715, 9.921, 10.297], [2.885, 2.839, 10.399], [2.562, 2.365, 11.931], [3.104, 3.962, 6.963], [8.971, 6.026, 11.789], [6.327, 7.926, 10.017], [0.406, 8.238, 10.692], [7.392, 5.69, 12.187], [10.273, 8.584, 12.175], [1.416, 1.2, 12.303], [7.294, 3.939, 10.556], [4.598, 0.019, 7.485], [3.506, 0.895, 5.183], [0.924, 6.164, 6.858], [7.426, 4.479, 6.24], [9.435, 8.549, 8.557], [10.178, 4.925, 12.044], [7.481, 8.801, 10.778], [1.912, 10.171, 6.788], [0.801, 6.593, 8.427], [9.848, 1.529, 6.191], [9.325, 7.354, 12.633], [4.256, 8.081, 15.759], [3.828, 8.836, 5.622], [4.537, 9.662, 12.82], [4.62, 3.964, 6.296], [1.986, 3.691, 12.675], [2.154, 5.316, 10.732], [10.263, 7.421, 9.423], [3.237, 8.404, 8.141], [6.214, 3.431, 12.913], [3.14, 7.891, 14.594], [1.948, 9.003, 17.14], [4.1, 8.85, 11.537], [7.57, 10.186, 7.44], [7.152, 0.816, 11.918], [2.565, 8.672, 6.667], [9.394, 9.939, 12.134], [9.697, 3.078, 6.598], [6.296, 4.484, 11.697], [2.85, 7.928, 11.906], [2.177, 7.668, 13.333], [2.15, 1.126, 6.066], [9.974, 0.565, 7.504], [9.91, 5.659, 6.474], [6.497, 2.114, 6.827], [3.364, 4.391, 10.084], [7.138, 0.727, 6.256], [8.126, 10.248, 11.164], [8.919, 4.444, 6.946], [8.658, 4.427, 8.564], [4.135, 9.626, 8.77], [7.284, 4.906, 9.258], [5.618, 8.856, 8.923], [1.322, 5.048, 12.128], [6.092, 4.233, 8.442], [0.929, 8.729, 13.311], [2.488, 2.455, 6.962], [8.942, 10.105, 8.322], [6.124, 3.7, 6.899], [1.508, 7.546, 6.184], [8.492, 1.073, 5.412], [6.832, 6.479, 9.443], [8.675, 0.327, 9.755], [9.245, 6.396, 10.201], [3.309, 4.565, 8.428], [6.03, 0.002, 5.311], [0.724, 1.404, 5.334], [4.795, 4.698, 10.963], [3.814, 2.994, 21.964], [5.564, 4.11, 22.245], [0.317, 5.52, 21.763], [5.557, 5.481, 23.714], [8.323, 4.742, 17.736], [7.189, 0.901, 19.804], [7.188, 5.248, 19.455], [7.317, 1.527, 23.354], [7.314, 0.27, 21.772], [9.272, 1.748, 19.346], [2.063, 0.231, 23.726], [3.608, 2.241, 19.607], [7.311, 8.244, 21.955], [6.022, 9.694, 20.061], [10.211, 10.204, 17.715], [4.246, 1.105, 17.763], [2.599, 0.333, 16.952], [0.237, 10.66, 19.54], [7.261, 8.232, 19.574], [1.563, 3.894, 16.114], [3.802, 5.521, 21.763], [5.805, 0.798, 16.499], [9.068, 4.109, 22.248], [9.061, 5.484, 23.715], [7.451, 9.846, 15.577], [2.567, 3.986, 20.211], [9.069, 0.231, 23.724], [5.564, 0.232, 23.728], [5.562, 9.362, 22.255], [0.341, 7.144, 19.98], [3.811, 0.27, 21.771], [8.804, 4.083, 20.065], [0.316, 2.994, 21.966], [3.808, 6.772, 23.348], [2.064, 4.111, 22.251], [9.067, 0.387, 16.376], [0.316, 0.272, 21.767], [0.31, 8.246, 21.958], [5.568, 2.674, 23.774], [2.056, 7.924, 23.778], [9.212, 2.389, 16.723], [7.303, 0.625, 17.79], [2.054, 0.99, 19.221], [3.815, 1.525, 23.354], [5.595, 5.28, 17.844], [3.777, 7.192, 17.04], [7.202, 8.12, 17.661], [2.067, 2.674, 23.782], [5.562, 7.922, 23.776], [4.436, 9.7, 16.086], [2.258, 6.574, 19.161], [7.309, 6.774, 23.344], [1.264, 8.954, 20.0], [7.307, 5.52, 21.759], [4.023, 5.436, 19.485], [9.062, 9.362, 22.251], [0.316, 1.523, 23.355], [5.679, 1.076, 14.389], [10.587, 7.321, 18.049], [9.705, 5.97, 16.76], [7.318, 2.995, 21.961], [9.058, 7.924, 23.775], [5.554, 1.836, 19.929], [8.758, 6.809, 19.866], [2.06, 9.362, 22.252], [3.81, 8.245, 21.964], [1.343, 6.052, 16.369], [0.356, 4.231, 17.915], [2.061, 5.482, 23.725], [9.065, 2.675, 23.781], [8.894, 9.602, 20.139], [0.31, 6.776, 23.348], [1.72, 2.072, 16.802], [2.666, 0.57, 14.748], [9.433, 3.067, 15.056], [4.82, 4.049, 16.824], [8.26, 2.078, 14.273], [10.026, 4.658, 15.324], [9.417, 3.343, 18.442], [3.508, 4.241, 15.68], [3.711, 3.735, 18.21], [1.083, 1.056, 14.038], [8.612, 7.143, 15.596], [0.618, 2.68, 14.57], [5.722, 7.557, 15.262], [4.128, 0.57, 13.667], [10.355, 0.187, 14.881], [5.93, 2.784, 16.431], [7.235, 8.118, 15.921], [5.866, 6.822, 19.83], [2.004, 7.292, 17.463], [3.913, 1.875, 12.587], [6.847, 1.854, 13.297], [5.553, 4.275, 20.21], [1.614, 6.161, 13.267]]}, "run_times": ["melt and quench of 2 cells with the learned potential PET-MAD, 64 runs (167 atoms): 1,915 to 5,042 s each on 4 vCPUs (AMD EPYC, Intel Xeon).", "r²SCAN relaxation, 128 runs (167 atoms): 102 to 1,306 s each on 16 vCPUs (AMD EPYC, Intel Xeon).", "HSE06 single point, 4 runs (167 atoms): 376 to 426 s each on 16 vCPUs (AMD EPYC)."]}